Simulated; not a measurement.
{"formula": "VCrRhIr", "space_group": "Pmmm", "property": "magnetic moments under pressure", "method": {"name": "r²SCAN, from cells of slightly less and more volume with the shape and atoms relaxed, at 0 K", "program": "dft", "known_error": "In our tests of r²SCAN on three strongly magnetic metals, the net moment's fall with pressure was within 12% of the measured one in two of them, but three times too small in YFe₂, and in 29 crystals whose d ln m/d ln V was 1 or more, another meta-GGA found no magnetic order in half, and typically differed by a factor of two in the rest."}, "notes": ["The values leave out spin–orbit coupling.", "The remaining notes are on the crystal's structure and ground state.", "r²SCAN puts the magnetic metals Cr, Fe and Co too low in energy beside many of their compounds, so one that has been made can seem unstable, most of all where that element is among its competing phases.", "r²SCAN can give a metal moments that are too large, or that the real one lacks, and can choose the wrong order."], "values": {"log_moment_slope_with_log_volume": 1.52, "hydrostatic_bulk_modulus_GPa": 241}, "structure": {"cell": {"a": 3.595, "b": 3.902, "c": 3.858}, "sites": [["V", "1a", 0, 0, 0], ["Cr", "1g", 0, 0.5, 0.5], ["Rh", "1f", 0.5, 0.5, 0], ["Ir", "1d", 0.5, 0, 0.5]], "relaxed_in": "r²SCAN", "starting_structure": "a calculated one from the Alexandria database"}, "ground_state": {"method": "r²SCAN", "program": "dft", "energy_above_hull_meV_per_atom": 39, "magnetic_order": "antiferromagnetic"}, "notes_on_the_results": {"notes": ["With 2% less and more volume (steps of 0.02 in ln V), and the shape and atoms relaxed, in the same magnetic order, the pressure changes by +5.05 and −4.60 GPa, which is a bulk modulus of 241 GPa. Each 1% of volume changes a by 0.24%, b by 0.39% and c by 0.36%.", "The integral of the spin density's size, which is 0.83 μB per atom, changes by −3.10% when squeezed and by +2.96% when stretched, so d ln m/d ln V is 1.52."]}, "run_times": {"this_property": ["r²SCAN relaxation in a fixed cell, 6 runs (8 atoms, 784 k-points, spin-polarised, 1 step): 17 to 40 s each on 16 vCPUs, summing to 2.5 min."]}}